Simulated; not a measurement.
{"material": "amorphous As₂₁Ge₁₅Te₆₄", "nominal_atomic_percent": {"As": 21.0, "Ge": 15.0, "Te": 64.0}, "how_its_cells_were_made": "A learned potential (a NEP) cooled 6 melts of about 100 atoms (starting temperature 1200 K) at 0.7 K/ps, under 0.3 GPa, and another, PET-MAD, annealed them. VASP, in r²SCAN+rVV10 without spin, then relaxed each glass's atoms and volume at 0 K. The melts were cooled under a load, which was chosen to bring six trial glasses near their measured densities. So fast a quench leaves more disorder than a real glass has, and the composition may really crystallise or unmix.", "cell": "Number 6 of 6. One cell's values scatter about the glass's.", "atoms_in_the_cell": {"As": 22, "Ge": 15, "Te": 66}, "structure": {"method": "A learned potential's quench, last relaxed in r²SCAN+rVV10 by our DFT code.", "cubic_cell_side_angstrom": 15.23, "positions_angstrom": {"As": [[6.98, 13.06, 13.05], [2.11, 3.52, 10.01], [4.84, 13.73, 2.17], [7.61, 1.24, 8.5], [10.85, 2.03, 14.59], [5.78, 14.7, 14.52], [6.28, 9.09, 13.31], [6.33, 8.78, 5.01], [0.11, 8.99, 11.34], [2.27, 4.85, 5.05], [14.71, 8.39, 1.0], [9.64, 14.0, 6.19], [15.07, 14.68, 9.88], [13.7, 2.81, 1.96], [9.79, 0.97, 7.3], [8.31, 6.34, 10.59], [3.64, 7.41, 7.68], [15.13, 7.1, 9.71], [8.03, 10.55, 7.78], [11.17, 0.33, 12.8], [1.34, 2.82, 3.98], [14.14, 12.73, 11.19]], "Ge": [[8.58, 9.91, 13.96], [13.45, 8.45, 12.84], [8.96, 12.78, 8.21], [12.13, 0.95, 2.55], [11.05, 9.68, 5.86], [2.86, 2.04, 13.52], [2.85, 2.93, 1.99], [12.98, 12.51, 4.01], [11.64, 5.87, 8.21], [11.42, 0.14, 8.98], [10.92, 3.98, 4.67], [0.26, 11.37, 14.46], [7.31, 14.28, 5.34], [8.07, 6.44, 15.05], [3.96, 1.59, 6.65]], "Te": [[13.23, 5.44, 10.55], [13.44, 2.56, 14.58], [11.36, 7.67, 11.46], [8.54, 4.41, 1.41], [1.82, 1.09, 0.45], [6.83, 14.04, 9.13], [5.44, 12.88, 6.52], [12.06, 1.85, 10.84], [14.03, 6.51, 14.52], [12.28, 3.52, 6.85], [1.23, 12.58, 12.38], [8.64, 12.33, 14.92], [1.83, 13.65, 8.51], [4.25, 4.17, 6.58], [5.73, 5.85, 10.39], [14.8, 8.32, 5.02], [9.89, 1.79, 3.62], [9.13, 10.81, 4.58], [6.28, 4.74, 2.94], [5.5, 3.15, 11.08], [2.27, 0.62, 4.98], [7.06, 10.4, 10.27], [0.15, 3.06, 8.27], [3.87, 12.27, 4.2], [2.95, 9.3, 6.0], [9.94, 10.16, 11.76], [12.96, 10.69, 14.14], [7.55, 1.42, 14.48], [0.7, 6.93, 2.85], [12.32, 4.94, 2.62], [6.29, 7.38, 7.28], [9.43, 4.52, 9.08], [10.93, 4.47, 13.52], [1.79, 5.94, 11.09], [0.39, 5.39, 6.77], [14.16, 10.6, 9.65], [0.84, 2.24, 11.92], [12.74, 11.58, 6.43], [8.01, 7.24, 3.66], [9.89, 8.25, 0.23], [1.65, 9.25, 15.04], [13.73, 15.02, 4.24], [13.66, 14.9, 7.71], [9.03, 5.55, 5.74], [15.1, 11.24, 3.13], [4.9, 11.26, 13.88], [5.28, 2.09, 2.32], [0.5, 13.07, 1.17], [3.53, 0.53, 9.03], [7.41, 13.93, 2.8], [4.44, 11.2, 9.6], [4.07, 7.92, 3.9], [10.13, 9.04, 8.23], [4.8, 11.16, 1.63], [6.63, 1.56, 6.01], [5.69, 7.48, 0.1], [12.14, 7.49, 4.9], [4.23, 4.26, 13.64], [4.32, 0.14, 12.44], [10.7, 13.14, 10.14], [2.58, 5.15, 0.73], [8.59, 0.27, 12.15], [10.72, 12.47, 2.66], [8.22, 4.88, 12.84], [3.27, 8.74, 9.93], [11.8, 14.45, 0.69]]}}, "density": {"method": "The volume that VASP's r²SCAN+rVV10 gave after the learned potential's quench.", "known_error": "It was about 4% under the measured density in 32 chalcogenide glasses and films.", "g_per_cm3": 5.25}, "thermal_conductivity": {"method": "Calculated by the harmonic theory of Allen and Feldman, in r²SCAN+rVV10 without spin, by our plane-wave PAW DFT code. That relaxed the cell's atoms again at its volume, to 0.003 eV/Å, and found its force constants by perturbation theory, at 300 eV and Γ. They were interpolated to 4×4×4 wavevectors, with the long-ranged forces of the Born charges. A mode's diffusivity sums its couplings to the others by the heat flux, and we gave that sum's delta function a Gaussian's standard deviation of 0.28 meV, which is four spacings of the lower half of the modes. The modes have Bose–Einstein statistics, and the structure is frozen at every temperature. Anharmonicity, the long free paths of sound waves, any electrons' heat and a film's interfaces are left out.", "known_error": "It usually reads low, and it failed its check on changes. For about 35 chalcogenide glasses and films at room temperature, it gave a median of about 0.75 of the measured value, and 0.6 to 1.15 for eight in ten. Most bulk selenides read about 0.7, as did Ge₂Sb₂Te₅, the best-measured film, while one laboratory's films and two Te-rich glasses mostly read high. It followed the changes among bulk Ge–Ga–Se glasses, but among like tellurides it did worse than assuming none. Other temperatures are unchecked, and many such glasses soften or crystallise below 600 K.", "at_300_k_w_per_m_k": 0.122, "along_x_y_and_z_at_300_k_w_per_m_k": [0.109, 0.122, 0.134], "by_temperature_w_per_m_k": {"100 K": 0.115, "150 K": 0.119, "200 K": 0.121, "250 K": 0.121, "300 K": 0.122, "400 K": 0.122, "500 K": 0.123, "600 K": 0.123}}, "dielectric_response": {"method": "Perturbation theory in r²SCAN+rVV10 by our DFT code, on one shifted k-point, with the ions' part from the harmonic modes at Γ. One soft mode can dominate that part in a cell.", "known_error": "These weren't checked against measurements, and defect levels in a quenched cell's gap can inflate them. In 99 chalcogenide cells the electronic constant was a median 6% above that of a method in VASP, and the static one 9%. In this cell, the program warned that the k-points may be too few for this response.", "electronic_dielectric_constant": 14.2, "static_dielectric_constant": 24.3, "mean_born_charges_e": {"As": 0.83, "Ge": 2.07, "Te": -0.75}}, "run_times": ["r²SCAN+rVV10 relaxation, perturbation theory with a field and Allen–Feldman sums in our DFT code (103 atoms): 3,605 s on 16 vCPUs (AMD EPYC)."]}